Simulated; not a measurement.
{"material": "amorphous SiO₂/largely crystalline HfO₂ with an oxide layer of 50% Ga and 50% Sc, at 3.6×10¹⁴ cations/cm²", "family": "thinner and thicker dipole layers between amorphous silica and largely crystalline hafnia", "design": {"dopant": "Sc", "codopant": "Ga", "share": 50, "cations": 4}, "added_cations_1e14_per_cm2": {"Ga": 1.81, "Sc": 1.81}, "method": "Learned potentials made this structure. NEP89 quenched the two films, and PET-MAD relaxed them, and then, with every mass set to 25 u, melted the middle of the stack at 5000 K, held it at 3200 K for 4.5 ps, cooled it to 1400 K in 9 ps and then to 100 K, and relaxed it. r²SCAN at 500 eV (PAW, Γ point, dipole correction) then relaxed it for up to 12 steps, towards 0.12 eV/Å. Atoms tagged 0 stayed where the potentials put them, and those tagged 2 moved as one body. The undoped stacks' and crystalline oxides' values were calculated beforehand in the DFT code, with the same PAW files. A threshold shift is the vacuum step of a blank, which is the same stack with a layer of HfO₂, less this stack's. The blank's layer has as many cations as this one. What HSE06 adds to the blank is taken from a blank with eight. No cell was tested for whether bonds still join the silica to the hafnia.", "check_against_measurements": "At this dose the method failed its check. With La, Al and Y, mean shifts from the blank were 0.165 V off, where predicting no shift gives 0.166, though the three came out in the measured order. From the stack with no layer, which wasn't the check's zero, they were 0.05 V off. The measured values were interpolated or scaled from other doses, and the other elements and quantities are unchecked at this one. No measured shift was compared for Ga. Measured with Sc alone, in other stacks: −0.05 V for a whole film of its oxide, with fixed charge taken out (Adachi et al., ECS Transactions 11(4), 157, 2007).", "limits": "There is no silicon channel, gate metal or fixed charge, and the layer was put at the interface by hand. The potentials have no explicit long-range electrostatics. PET-MAD's energies favour large dipoles more than r²SCAN's do, so it probably exaggerates differences between layers. The slab's free faces can set its gap. The melt's height is fixed by an assumed volume for each oxide, which the added thickness mostly repeats.", "note": "This is one small glass. Its step scatters from glass to glass by 0.6 to 1.2 V, depending on the layer, so only the mean of many is a prediction. A state's shares are as the DFT code divides it among the atoms, and another division would give other shares.", "zero_of_the_shifts": "The blank only adds HfO₂ to HfO₂, which should shift nothing, yet its vacuum step lies 0.21 ± 0.05 V from that of the stack with no layer, for an unknown cause. So the zero of these shifts is unsure by about that much, and those from the blank were mostly more negative than the measured ones. This layer's mean shift is negative from the blank and positive from the stack with no layer, so the calculation doesn't show which way it moves a threshold.", "threshold_shift_of_all_cells_V": {"mean": -0.055, "standard_error": 0.077, "cells": 127, "mean_from_the_stack_with_no_layer": 0.153}, "r2SCAN": {"vacuum_step_hafnia_less_silica_eV": -0.584, "slab_gap_eV": 2.769, "highest_filled_state_shares": {"O": 0.95, "Si": 0.05, "Hf": 0.0, "Sc": 0.0, "Ga": 0.0}, "lowest_empty_state_shares": {"O": 0.51, "Si": 0.49, "Hf": 0.0, "Sc": 0.0, "Ga": 0.0}, "threshold_shift_V": -1.054, "largest_force_left_eV_per_angstrom": 0.072, "dopants": {"Ga": {"effective_coordination_number": 3.87, "oxygen_bond_angstrom": 1.829, "share_of_its_oxygens_on_Si": 0.12, "share_of_its_oxygens_on_Hf": 1.0}, "Sc": {"effective_coordination_number": 5.58, "oxygen_bond_angstrom": 2.115, "share_of_its_oxygens_on_Si": 0.15, "share_of_its_oxygens_on_Hf": 0.92}}, "Si_O_Si_bridges": 42, "oxygens_on_one_Si": 12, "O_O_bonds": 0}, "HSE06_on_that_structure": {"vacuum_step_hafnia_less_silica_eV": -0.688, "slab_gap_eV": 3.889}, "structure_from_the_learned_potentials": {"cell_angstrom": [10.5, 10.5, 27.0], "elements": "O O Si O Si O Si O O O O Si O Si O O Si O O O O O O Si O O O O Si O O O Si Si Si O O Si O O Si O Si O O Si Si O O Si O Si Si O Si Si O O O O O O O O O O O Si O O Si Si O O Hf Hf O O O Hf Hf O O O O Hf Hf O Hf O Hf Hf O O O O O O O Hf Hf O O O O O O O O O Hf Hf O O O Hf Hf O O Hf O Hf O O O O Hf O Hf Hf O Hf Hf O O O O O Hf O Hf O O O Sc O Sc O O O O Ga O Ga", "tags": "0000110011101101010100000011000010000101101100111010111101000110010010101112212211121221222121112122111121111221121212222122211122211222121212211111111111", "positions_angstrom": [[2.664, 7.051, 7.239], [5.564, 3.476, 7.711], [6.219, 0.589, 6.741], [2.446, 10.055, 8.651], [4.528, 3.958, 11.717], [5.652, 9.69, 14.014], [6.163, 3.412, 6.21], [1.375, 8.033, 5.206], [6.198, 0.234, 11.662], [6.693, 6.735, 9.857], [10.319, 7.622, 12.081], [8.824, 4.387, 7.028], [5.144, 5.514, 11.624], [6.21, 3.338, 17.169], [7.292, 1.156, 7.853], [2.863, 4.285, 11.434], [5.41, 6.345, 5.717], [4.11, 7.046, 9.621], [6.736, 7.254, 5.407], [9.724, 0.147, 9.114], [0.376, 8.959, 7.458], [8.032, 5.595, 7.708], [9.531, 3.603, 8.268], [0.558, 3.048, 8.29], [3.46, 4.846, 8.289], [6.916, 9.828, 6.006], [4.117, 3.777, 13.439], [5.918, 2.911, 12.047], [0.179, 8.973, 5.86], [4.008, 6.889, 5.023], [3.392, 2.081, 8.311], [5.607, 4.732, 5.393], [1.367, 4.414, 10.938], [7.649, 8.38, 6.198], [3.836, 6.4, 8.166], [9.908, 4.815, 5.888], [5.872, 1.86, 5.744], [6.919, 1.703, 11.802], [5.21, 6.528, 7.315], [0.798, 8.624, 10.005], [3.296, 3.889, 14.799], [7.77, 8.082, 7.809], [5.31, 6.846, 10.749], [9.264, 6.964, 9.668], [9.162, 8.438, 5.561], [3.307, 0.58, 7.688], [7.904, 6.806, 8.814], [8.102, 1.616, 12.907], [1.078, 5.942, 10.314], [0.934, 4.253, 5.782], [10.224, 9.988, 13.854], [4.21, 3.451, 8.574], [8.356, 0.983, 9.067], [7.676, 8.695, 12.607], [0.799, 9.67, 8.815], [6.213, 9.323, 12.477], [0.987, 2.714, 5.161], [4.667, 3.39, 10.104], [1.383, 4.032, 7.312], [1.86, 5.415, 5.149], [4.829, 0.07, 7.437], [1.091, 3.215, 9.781], [7.822, 1.722, 10.333], [2.594, 0.757, 6.233], [7.766, 3.491, 6.229], [2.576, 8.063, 16.371], [0.278, 0.039, 5.353], [2.464, 6.873, 5.619], [5.308, 8.203, 11.678], [0.528, 1.597, 7.542], [0.107, 7.22, 10.532], [1.073, 1.298, 6.012], [10.189, 3.011, 14.706], [10.075, 3.35, 18.157], [8.719, 7.513, 13.791], [2.452, 8.615, 21.557], [0.981, 8.618, 20.163], [4.995, 3.459, 18.288], [8.952, 8.626, 19.956], [2.454, 1.613, 21.556], [9.38, 1.236, 14.331], [7.517, 6.77, 17.942], [4.553, 6.772, 18.122], [1.306, 10.366, 21.977], [8.012, 1.056, 15.758], [2.453, 5.111, 21.554], [10.37, 3.364, 20.441], [10.03, 10.372, 18.454], [7.706, 5.117, 21.541], [3.751, 6.864, 21.926], [5.116, 6.866, 20.451], [3.604, 1.562, 17.421], [3.75, 10.364, 21.932], [1.8, 4.628, 14.822], [0.105, 1.341, 16.441], [4.899, 7.008, 14.728], [8.953, 1.616, 19.959], [10.338, 8.761, 16.562], [0.984, 5.114, 20.158], [5.114, 10.365, 20.453], [3.492, 4.97, 17.882], [6.794, 4.724, 16.524], [10.075, 6.801, 18.253], [2.576, 8.843, 13.362], [3.698, 8.619, 19.971], [5.531, 8.619, 16.698], [4.944, 0.06, 18.296], [1.715, 5.444, 17.355], [8.536, 5.672, 13.519], [6.228, 8.617, 20.157], [5.117, 3.365, 20.45], [0.901, 3.459, 16.456], [7.581, 3.021, 17.983], [6.23, 1.614, 20.164], [4.182, 4.629, 16.016], [10.371, 6.866, 20.439], [3.824, 8.856, 17.812], [9.003, 6.869, 21.909], [6.56, 10.364, 21.975], [7.705, 8.617, 21.542], [8.956, 5.118, 19.956], [6.131, 6.709, 16.237], [1.306, 3.366, 21.977], [9.001, 10.368, 21.919], [3.702, 1.612, 19.97], [4.03, 10.408, 15.991], [0.723, 6.932, 16.444], [2.389, 3.093, 17.949], [7.708, 1.614, 21.547], [10.368, 10.368, 20.444], [3.75, 3.361, 21.926], [6.203, 0.027, 16.267], [8.891, 1.422, 17.761], [6.23, 5.117, 20.156], [6.561, 3.369, 21.972], [1.308, 6.863, 21.972], [7.743, 7.7, 15.525], [9.001, 3.367, 21.912], [8.694, 5.112, 17.819], [3.702, 5.112, 19.97], [3.948, 8.718, 14.711], [0.984, 1.617, 20.162], [6.562, 6.868, 21.97], [7.554, 10.259, 17.77], [8.672, 8.48, 17.893], [0.281, 4.218, 12.085], [10.327, 4.84, 13.836], [5.58, 2.022, 16.415], [9.935, 5.184, 16.208], [2.364, 10.446, 17.909], [0.237, 7.132, 14.47], [0.83, 8.627, 13.339], [2.788, 2.478, 15.589], [0.775, 10.225, 17.086]]}, "structure_after_r2SCAN": {"cell_angstrom": [10.5, 10.5, 27.0], "elements": "O O Si O Si O Si O O O O Si O Si O O Si O O O O O O Si O O O O Si O O O Si Si Si O O Si O O Si O Si O O Si Si O O Si O Si Si O Si Si O O O O O O O O O O O Si O O Si Si O O Hf Hf O O O Hf Hf O O O O Hf Hf O Hf O Hf Hf O O O O O O O Hf Hf O O O O O O O O O Hf Hf O O O Hf Hf O O Hf O Hf O O O O Hf O Hf Hf O Hf Hf O O O O O Hf O Hf O O O Sc O Sc O O O O Ga O Ga", "tags": "0000110011101101010100000011000010000101101100111010111101000110010010101112212211121221222121112122111121111221121212222122211122211222121212211111111111", "positions_angstrom": [[2.664, 7.051, 7.239], [5.564, 3.476, 7.711], [6.219, 0.589, 6.741], [2.446, 10.055, 8.651], [4.579, 3.858, 11.651], [5.813, 9.359, 13.979], [6.163, 3.412, 6.21], [1.375, 8.033, 5.206], [6.21, 0.114, 11.678], [6.717, 6.701, 9.842], [10.337, 7.398, 11.964], [8.824, 4.387, 7.028], [5.235, 5.4, 11.58], [6.278, 2.8, 16.917], [7.292, 1.156, 7.853], [2.937, 4.381, 11.311], [5.41, 6.345, 5.717], [4.129, 7.005, 9.631], [6.736, 7.254, 5.407], [9.766, 0.106, 9.102], [0.376, 8.959, 7.458], [8.032, 5.595, 7.708], [9.531, 3.603, 8.268], [0.558, 3.048, 8.29], [3.46, 4.846, 8.289], [6.916, 9.828, 6.006], [4.059, 3.424, 13.216], [6.056, 2.844, 11.977], [0.179, 8.973, 5.86], [4.008, 6.889, 5.023], [3.392, 2.081, 8.311], [5.607, 4.732, 5.393], [1.437, 4.416, 10.839], [7.649, 8.38, 6.198], [3.836, 6.4, 8.166], [9.908, 4.815, 5.888], [5.872, 1.86, 5.744], [6.975, 1.574, 11.788], [5.21, 6.528, 7.315], [0.829, 8.582, 9.984], [3.284, 3.494, 14.601], [7.77, 8.082, 7.809], [5.338, 6.75, 10.731], [9.297, 6.945, 9.575], [9.162, 8.438, 5.561], [3.307, 0.58, 7.688], [7.913, 6.799, 8.793], [8.188, 1.378, 12.84], [1.124, 5.887, 10.107], [0.934, 4.253, 5.782], [10.284, 9.491, 13.793], [4.21, 3.451, 8.574], [8.378, 0.905, 9.037], [7.789, 8.54, 12.453], [0.811, 9.653, 8.816], [6.324, 9.168, 12.413], [0.987, 2.714, 5.161], [4.688, 3.276, 10.083], [1.383, 4.032, 7.312], [1.86, 5.415, 5.149], [4.829, 0.07, 7.437], [1.146, 3.161, 9.755], [7.845, 1.59, 10.32], [2.594, 0.757, 6.233], [7.766, 3.491, 6.229], [2.713, 7.461, 16.097], [0.278, 0.039, 5.353], [2.464, 6.873, 5.619], [5.336, 8.082, 11.687], [0.528, 1.597, 7.542], [0.153, 7.14, 10.409], [1.073, 1.298, 6.012], [10.315, 2.553, 14.462], [10.134, 2.801, 17.915], [8.797, 7.308, 13.665], [2.499, 8.038, 21.306], [1.029, 8.041, 19.913], [5.059, 2.911, 18.032], [9.0, 8.049, 19.706], [2.501, 1.036, 21.306], [9.479, 0.792, 14.187], [7.602, 6.223, 17.679], [4.646, 6.222, 17.91], [1.354, 9.79, 21.727], [8.083, 0.582, 15.569], [2.5, 4.534, 21.304], [10.417, 2.788, 20.191], [10.094, 9.821, 18.193], [7.754, 4.54, 21.29], [3.798, 6.287, 21.676], [5.163, 6.289, 20.2], [3.677, 1.0, 17.189], [3.797, 9.788, 21.681], [1.814, 4.282, 14.693], [0.167, 0.822, 16.196], [5.128, 6.535, 14.424], [9.0, 1.039, 19.708], [10.51, 8.182, 16.367], [1.032, 4.537, 19.908], [5.161, 9.788, 20.203], [3.576, 4.44, 17.652], [6.847, 4.193, 16.276], [10.145, 6.231, 18.009], [2.688, 8.351, 13.19], [3.746, 8.042, 19.72], [5.53, 8.077, 16.442], [4.999, -0.502, 18.055], [1.768, 4.879, 17.225], [8.465, 5.473, 13.469], [6.276, 8.04, 19.907], [5.164, 2.788, 20.2], [0.974, 2.946, 16.243], [7.636, 2.488, 17.751], [6.278, 1.037, 19.914], [4.233, 4.182, 15.776], [10.419, 6.289, 20.189], [3.87, 8.298, 17.584], [9.051, 6.292, 21.658], [6.607, 9.787, 21.725], [7.753, 8.04, 21.292], [9.004, 4.541, 19.705], [6.286, 6.23, 15.98], [1.353, 2.789, 21.727], [9.049, 9.792, 21.669], [3.75, 1.036, 19.72], [4.055, 9.895, 15.77], [0.848, 6.345, 16.218], [2.472, 2.53, 17.698], [7.755, 1.038, 21.296], [10.415, 9.792, 20.193], [3.798, 2.784, 21.676], [6.276, -0.51, 16.042], [8.94, 0.874, 17.54], [6.278, 4.54, 19.906], [6.608, 2.792, 21.721], [1.356, 6.286, 21.722], [7.847, 7.5, 15.435], [9.048, 2.79, 21.662], [8.755, 4.554, 17.599], [3.75, 4.535, 19.72], [4.086, 8.193, 14.507], [1.032, 1.04, 19.911], [6.609, 6.291, 21.72], [7.629, 9.708, 17.54], [8.765, 7.939, 17.605], [0.329, 4.231, 11.96], [10.214, 4.486, 13.74], [5.645, 1.484, 16.17], [9.98, 4.664, 15.976], [2.417, 9.89, 17.677], [0.285, 6.653, 14.27], [0.952, 8.185, 13.247], [2.804, 2.05, 15.306], [0.843, 9.71, 16.833]]}, "run_times": ["melt and quench of 2 cells with the learned potential PET-MAD, 64 runs (154 atoms): 1,962 to 5,348 s each on 4 vCPUs (AMD EPYC, Intel Xeon).", "r²SCAN relaxation, 128 runs (154 atoms): 89 to 797 s each on 16 vCPUs (AMD EPYC, Intel Xeon).", "HSE06 single point, 4 runs (154 atoms): 390 to 873 s each on 16 vCPUs (AMD EPYC, Intel Xeon)."]}